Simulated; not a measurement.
{"formula": "Ag2In2Te3S", "space_group": "C2", "property": "second-order optical susceptibility", "method": {"name": "r²SCAN perturbation theory to third order, for the electrons at low frequency with the ions held, on the structure from r²SCAN+rVV10", "program": "The DFT code, with our own scripts for the figures over directions", "known_error": "The error of these figures isn't known, since our tests against measurement counted no such run."}, "notes": ["The response has local fields but no excitons, and keeps r²SCAN's own gap, which is about 0.6 eV on its k-mesh, though a mesh can miss the band edges.", "The values leave out spin–orbit coupling.", "The remaining notes are on the crystal's structure and ground state.", "r²SCAN+rVV10 puts Cu's and Ag's filled d levels too high, so such a compound's gap is typically 0.6 to 1.1 eV too narrow, and can close.", "With spin–orbit coupling a gap in r²SCAN+rVV10 is usually too narrow, so it needn't be nearer the real one than the gap without."], "caution": "Some of these results are doubtful; see the notes after them.", "structure": {"cell": {"a": 13.755, "b": 6.363, "c": 6.275, "beta": 116.11}, "sites": [["Ag", "4c", 0.1116, 0, 0.8259], ["In", "4c", 0.1214, 0.4683, 0.3818], ["Te", "2a", 0, 0.7342, 0], ["Te", "4c", 0.2482, 0.2222, 0.2358], ["S", "2b", 0, 0.2517, 0.5]], "relaxed_in": "r²SCAN+rVV10", "starting_structure": "a calculated one, made by putting other elements into a structure from the Materials Project or the Crystallography Open Database and relaxing it with the learned potential PET-OMat"}, "values": {"powder_d_pm_per_V": null, "largest_d_with_pump_and_harmonic_polarised_alike_pm_per_V": null}, "ground_state": {"method": "r²SCAN+rVV10", "program": "dft", "energy_above_hull_meV_per_atom": 22, "magnetic_order": "none"}, "notes_on_the_results": {"notes": ["This run failed a check, so its figures are only in these notes, as calculated, and aren't given as values. In r²SCAN+rVV10 the least direct gap is only 0.60 eV, which is too small for us to rely on a response of third order.", "d = χ⁽²⁾/2 in pm/V, with x along a, y along b and z normal to both: d₁₄ = +85.0, d₁₆ = −83.9, d₂₃ = +68.5, d₂₂ = +6.76, and symmetry gives the rest.", "Kurtz and Perry's root mean square over orientations, as for a powder, is 96.8 pm/V. With the pump and its harmonic polarised alike, d reaches 139 pm/V, at θ = 70° from z and φ = 143° from x.", "The electrons' refractive index at low frequency is 2.985 for light polarised along b; 2.994 at θ = 3° from z and φ = 0° from x; 3.037 at θ = 87° from z and φ = 180° from x (x lies along a, and z is normal to a and b). Miller's ratio, the powder's d over the cube of the mean susceptibility of 8.03, is 0.187 pm/V. The run bounds its own numerical error at 3.75 pm/V in an entry of d."]}, "run_times": {"this_property": ["r²SCAN DFPT Raman tensors and χ⁽²⁾ with their ground state (8 atoms, 4×4×4 k-mesh, 10×10×10 k-mesh for the field's response in a reduced basis): 2.0 h on 16 vCPUs (AMD EPYC)."]}}